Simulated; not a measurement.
{"formula": "BeTe", "space_group": "F-43m", "property": "point defect", "of": {"defect": "Ga on Be's site"}, "method": {"name": "DD-RSH-CAM supercell at one k-point, with the atoms held where r²SCAN left them after a search in PBEsol, and corrected for its size", "program": "VASP 6.6.1, with our DFT code for the band gap and the permittivities, and pydefect 0.10.1 for the correction", "known_error": "Seventeen donors' levels were 0.19 eV from measured ones on average, but the six deeper than 0.1 eV were 0.4 off and the worst 1.7."}, "notes": ["Charges from +1 to −1 were calculated, in a supercell of 54 atoms whose images lie 12.0 Å apart. There, at one mean-value k-point, away from Γ, VASP relaxed ten defect structures with PBEsol, and then, with r²SCAN, the best at each charge that the defect held. A relaxation stops, often at its first step in the second functional, once it is predicted to gain under 4 meV more in the first or 8 meV in the second, and that gain is counted. One that runs out of steps may have up to 50 meV left. The size correction (after Kumagai and Oba) uses a static permittivity of 8.2.", "VASP then ran DD-RSH-CAM on four of the defect's structures and on the perfect cell, with the atoms held. Those are the states that were stable in r²SCAN or might become so, and the hybrid hasn't tested any other charge. The valence-band top is the perfect cell's highest level, moved by r²SCAN's step from its k-point to the true top, and the gap of 2.9 eV is DD-RSH-CAM's by our DFT code. These values leave out spin–orbit coupling, which narrows the ground state's gap by 0.29 eV. DD-RSH-CAM's share of exact exchange falls from 100% at short range to 14% at long range, which is the inverse of the crystal's electronic permittivity, and is half way between at 0.4 Å.", "Only the nearest neighbours are listed, so longer bonds may be left out.", "The remaining notes are on the crystal's structure and ground state.", "The gap in r²SCAN is typically 20 to 30% too narrow, by our tests.", "With spin–orbit coupling a gap in r²SCAN is usually too narrow, so it needn't be nearer the real one than the gap without."], "caution": "Some of these results are doubtful; see the notes after them.", "structure": {"cell": {"a": 5.658}, "sites": [["Be", "4a", 0, 0, 0], ["Te", "4c", 0.25, 0.25, 0.25]], "relaxed_in": "r²SCAN", "starting_structure": "a calculated one from the Materials Project"}, "values": {"host_band_gap_eV": 2.94, "stable_charges": [1, -1], "further_charges_may_be_stable": true, "transition_levels": [{"charges": "+1/-1", "above_valence_band_eV": 2.34, "below_conduction_band_eV": 0.61}]}, "ground_state": {"method": "r²SCAN", "program": "our DFT code", "energy_above_hull_meV_per_atom": 0, "magnetic_order": "none"}, "notes_on_the_results": {"notes": ["As the Fermi level rises through the gap, the defect's charge goes from +1 to −1. (+1/−1) lies 2.34 eV above the valence-band top and 0.61 eV below the conduction-band bottom. It takes more than one electron at once, but there the charge 0 lies 0.03 eV higher, so near that a negative U isn't shown.", "Counting from the valence-band top, the study from r²SCAN's energies, in HSE06's gap of 2.7 eV, has (+1/0) at 1.86 eV; (0/−1) unsettled at 2.40 eV. That puts (+1/0) 0.83 eV below HSE06's conduction-band bottom. That study's energy at a charge of 0 isn't plain r²SCAN's, whose self-interaction tends to spread a carrier. The trapped electron's energy is taken from its orbital, as calculated in the same structure without that carrier. Not all of that study's levels are settled.", "At a charge of +1, it has 4 Te at 2.57 Å, where Be had 4 Te at 2.45 Å. At a charge of −1, it has 6 Te at 2.73 to 3.24 Å and 3 Be at 2.74 Å, where Be had 4 Te at 2.45 Å, and lies 1.9 Å off the site.", "With self-interaction taken out, the study in r²SCAN traps an electron 0.83 eV from the conduction-band bottom, at a charge of 0. Methods can differ by half an eV or more on such a carrier, even on one structure."]}, "run_times": {"this_property": ["Our DFT code, r²SCAN DFPT permittivity and Born charges with their ground state (2 atoms, 6×6×6 k-mesh, 6×6×6 k-mesh for the density and further k-points of its own for the field's response): 8 s on 4 vCPUs (AMD EPYC).", "Our DFT code, RPA@r²SCAN dielectric matrix at one q-point with its ground state (2 atoms, 2×2×2 k-mesh, 407 empty bands, 150 eV screening cutoff): 3 s on 4 vCPUs (AMD EPYC).", "Our DFT code, DD-RSH-CAM single point (2 atoms, 6×6×6 k-mesh): 4 s on 16 vCPUs (AMD EPYC).", "Our DFT code, r²SCAN single point (2 atoms, 6×6×6 k-mesh): 3 s on 4 vCPUs (Intel Xeon).", "Our DFT code, HSE06 single point (2 atoms, 6×6×6 k-mesh): 4 s on 16 vCPUs (Intel Xeon).", "Our DFT code, r²SCAN single point with band energies (2 atoms, 7×7×7 k-mesh, bands at 4 k-points): 6 s on 4 vCPUs (Intel Xeon).", "Our DFT code, r²SCAN DFPT Γ-point phonons, permittivity and Born charges with their ground state (2 atoms, 6×6×6 k-mesh, 6×6×6 k-mesh for the density and further k-points of its own for the field's response): 9 s on 4 vCPUs (Intel Xeon).", "pydefect, finite-size charge corrections, 17 runs: 2 to 3 s each on 4 vCPUs (AMD EPYC), summing to 38 s.", "Its runs, timed or not, include those on the perfect crystal, and the semilocal search for the defect's structures."]}}